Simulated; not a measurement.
{"material": "Fm-3m LaBi(100) on C2/m TiO(20-1)", "family": "joints between two conductors", "design": {"substrate": "TiO", "film": "LaBi", "fit": 1}, "method": "One abrupt interface between two stoichiometric slabs in vacuum, at 0 K, with the film strained to the substrate. Indices are on the axes of each space group's standard setting. Each crystal was relaxed beforehand in r²SCAN+rVV10 in VASP. The learned potential PET-MAD ranked its faces and endings, and with D3 chose the arrangement, and but for magnetic metals and some other magnets set the film's thinning and inner displacements and each slab's far face, which DFT holds as they are. r²SCAN+rVV10 in our DFT code (PAW, 480 eV, dipole correction) relaxed up to 6 Å on each side of the interface, and the same atoms of each slab alone, for up to three pairs of endings. The values are those of the pair with the highest work of separation less the cost of its two cuts, which is the potential's less what the bare slabs gain in DFT.", "check_against_measurements": {"summary": "The works were compared with published values for 30 pairs. The 6 pairs of solid elements, whose values rest on estimated surface energies, were 0.27 J/m² off (root mean square), but the 24 of a metal on a carbide, nitride or boride, mostly measured as liquid drops and then raised by 28% (the median by which the solid metals' calculated surface energies exceed their liquids' measured surface tensions), were 1.3 J/m² too high on average, and their differences hardly beat predicting none (1.15 against 1.26 J/m²). The work functions of 41 faces, nearly all of elements, were 0.31 eV off, and 0.11 eV too low on average. Works between other compounds, and the distance, are unchecked. About a fifth of the library was added after this comparison: most of its magnets, ordered alloys and semimetals, every crystal of over 24 atoms, and those with Pr, Nd or a noble gas.", "properties": {"work of separation": {"bar": "missed, with an error in a change of 1.18 J/m², against a bar of 0.45 and 1.44 for predicting no change", "least_change_taken_as_resolved": "1.45 J/m²"}, "contact potential": {"bar": "missed, with an error in a change of 0.41 eV, against a bar of 0.30 and 0.82 for predicting no change", "least_change_taken_as_resolved": "0.45 eV"}}}, "warnings": ["Nothing tests how far the two crystals would react in time, or whether this interface could be grown. Other faces, endings or oxygen contents can give very different values."], "caution": "Some of these results are doubtful; see the notes after them.", "substrate": {"formula": "TiO", "space_group": "C2/m", "lattice_lengths_A": [9.291, 4.128, 5.825], "face": "(20-1)", "cells_in_the_ending": 1, "outer_planes_before_relaxing": "Ti₃O₂, TiO₃ at 2.1 Å, Ti at 2.3 Å", "on_the_relaxed_bare_face": "each element's outermost atom lies at a depth of 0.0 Å for O and 0.4 Å for Ti", "bare_work_function_eV": 2.82}, "film": {"formula": "LaBi", "space_group": "Fm-3m", "lattice_lengths_A": [6.63, 6.63, 6.63], "face": "(100)", "cells_in_the_ending": 1, "outer_planes_before_relaxing": "LaBi, LaBi at 3.3 Å", "on_the_relaxed_bare_face": "each element's outermost atom lies at a depth of 0.0 Å for Bi and 0.2 Å for La", "note": "The lattice lengths are the unstrained crystal's, and the bare levels the strained film's.", "bare_work_function_eV": 3.81}, "fit": "6 cells of LaBi(100) on 5 of TiO(20-1), with [001] along [1-12], in 129.5 Å² and 198 atoms; the film is strained by −0.3% and −1.6% in the plane and +0.4% along its normal", "values": {"work_of_separation_J_per_m2": 1.05, "shortest_distance_across_A": 2.56, "contact_potential_eV": 0.99}, "standard_errors": {"contact_potential_eV": 0.12}, "definitions": {"work_of_separation_J_per_m2": "The energy to part the interface into two relaxed slabs, with the film still strained.", "shortest_distance_across_A": "The shortest distance between an atom of the substrate and one of the film.", "contact_potential_eV": "The film's work function less the substrate's, on the bare faces that join.", "standard_errors": "Rough allowances for tied endings, a field in a slab, charge in r²SCAN's bands or a semimetal's gap on the k-mesh. They aren't statistical, and leave out the method's own error."}, "search": ["the learned potential PET-MAD, with D3's dispersion, relaxed 32 placings of 2 pairs of endings, and has a work of separation of 1.23 J/m² for this one", "TiO ends, before relaxing and in one cell of its face, in Ti₃O₂, TiO₃ at 2.1 Å, Ti at 2.3 Å", "LaBi ends, before relaxing and in one cell of its face, in LaBi, LaBi at 3.3 Å"], "other_endings": ["in the same DFT with TiO ending in TiO₃, Ti at 0.3 Å, Ti₃O₂ at 2.2 Å, which ranks 0.13 J/m² behind: contact potential +1.27 eV and work of separation 0.89 J/m², with a bare work function of 2.54 eV for TiO and La–O nearest across (its joined cell's furthest atom, of La, moved 1.10 Å)"], "bonding": "shortest distance across 2.56 Å (La–O, the film's atom first); contacts within 1.17 times their covalent radii and 0.7 Å of both atoms' shortest: La–O 1.5 per nm² at 2.56–2.66 Å, Bi–Ti 9.3 per nm² at 3.08–3.30 Å, La–Ti 5.4 per nm² at 3.23–3.79 Å", "structure": {"cell_A": [[-2.064, 6.272, 0.0], [-18.577, -6.272, 0.0], [0.0, 0.0, 38.4]], "symbols": "Ti O O O Ti O Ti Ti Ti O Ti O O O Ti O Ti Ti Ti O Ti O O O Ti O Ti Ti Ti O Ti O O O Ti O Ti Ti Ti O Ti O O O Ti O Ti Ti Ti O Ti O O O Ti O Ti Ti Ti O Ti O O O Ti O Ti Ti Ti O Ti O O O Ti O Ti Ti Ti O Ti O O O Ti O Ti Ti Ti O Ti O O O Ti O Ti Ti Ti O Ti O O O Ti O Ti Ti Ti O Ti O O O Ti O Ti Ti Ti O Ti O O O Ti O Ti Ti Ti O Ti O O O Ti O Ti Ti Ti O Ti O O O Ti O Ti Ti Ti O La Bi La Bi La Bi La Bi La Bi La Bi La Bi La Bi La Bi La Bi La Bi La Bi La Bi La Bi La Bi La Bi La Bi La Bi La Bi La Bi La Bi La Bi La Bi La Bi", "substrate_atoms": 150, "positions_from_the_learned_potential_A": [[-10.33, -0.24, 7.73], [-14.45, 1.86, 7.64], [-10.33, -2.15, 7.66], [-12.39, 0.03, 7.63], [-12.39, 2.16, 7.77], [-10.32, -0.08, 9.7], [-10.32, -2.22, 9.7], [-14.45, 2.05, 9.7], [-12.39, -0.03, 9.71], [-12.39, -2.13, 9.79], [-12.39, 1.94, 11.66], [-10.32, -2.2, 11.78], [-12.39, -0.07, 11.78], [-14.45, 2.07, 11.78], [-12.38, -2.07, 11.89], [-12.39, 2.01, 13.78], [-12.39, -0.1, 13.8], [-10.34, -2.15, 13.8], [-14.45, 2.07, 13.86], [-10.33, -0.05, 13.86], [-12.42, -2.23, 15.9], [-12.39, -0.11, 15.88], [-14.48, 2.02, 15.9], [-10.33, -2.13, 15.82], [-14.45, 0.02, 16.0], [-12.3, -2.13, 18.09], [-14.52, 2.03, 17.91], [-16.74, -0.05, 17.98], [-10.29, -2.28, 17.74], [-12.43, 2.03, 17.86], [-6.2, -0.24, 7.73], [-10.32, 1.86, 7.64], [-8.27, 4.13, 7.66], [-8.26, 0.03, 7.63], [-8.26, 2.16, 7.77], [-6.2, -0.08, 9.7], [-8.26, 4.05, 9.7], [-10.32, 2.05, 9.7], [-8.26, -0.03, 9.71], [-8.26, -2.13, 9.79], [-8.26, 1.94, 11.66], [-8.26, 4.07, 11.78], [-8.26, -0.07, 11.78], [-10.32, 2.07, 11.78], [-8.26, -2.07, 11.89], [-8.25, 2.02, 13.78], [-8.25, -0.1, 13.8], [-8.25, 4.13, 13.84], [-10.31, 2.07, 13.83], [-6.19, -0.03, 13.89], [-8.24, -2.22, 15.75], [-8.27, -0.1, 15.89], [-10.3, 2.03, 15.86], [-8.25, 4.18, 15.91], [-10.32, 0.02, 15.98], [-8.29, -2.22, 17.8], [-10.39, 1.94, 17.84], [-12.35, -0.01, 17.94], [-8.32, 4.09, 17.94], [-8.34, 1.97, 18.3], [-2.07, -0.24, 7.73], [-6.2, 1.86, 7.64], [-4.14, 4.13, 7.66], [-4.13, 0.03, 7.63], [-4.13, 2.16, 7.77], [-2.07, -0.08, 9.7], [-4.13, 4.05, 9.7], [-6.2, 2.05, 9.7], [-4.13, -0.03, 9.71], [-6.2, 4.14, 9.79], [-4.13, 1.94, 11.66], [-4.13, 4.07, 11.78], [-4.13, -0.07, 11.78], [-6.2, 2.07, 11.78], [-6.19, 4.2, 11.89], [-4.12, 2.02, 13.8], [-4.12, -0.1, 13.81], [-4.12, 4.12, 13.85], [-6.19, 2.08, 13.87], [-2.06, -0.05, 13.89], [-6.19, 4.06, 15.94], [-4.13, -0.08, 15.88], [-6.25, 2.06, 15.93], [-4.11, 4.15, 15.92], [-6.23, 0.07, 16.01], [-6.28, 4.28, 18.08], [-6.19, 2.07, 17.98], [-8.3, -0.09, 17.96], [-4.26, 4.09, 17.98], [-4.09, 2.09, 17.88], [-18.58, -0.24, 7.73], [-2.07, 1.86, 7.64], [-18.59, -2.15, 7.66], [-18.58, -6.24, 7.63], [-18.58, -4.11, 7.77], [-18.58, -0.08, 9.7], [-18.58, -2.22, 9.7], [-2.07, 2.05, 9.7], [-2.07, 6.24, 9.71], [-2.07, 4.14, 9.79], [-18.58, -4.33, 11.66], [-18.58, -2.2, 11.78], [-2.07, 6.21, 11.78], [-2.07, 2.07, 11.78], [-2.06, 4.2, 11.89], [-18.58, -4.27, 13.77], [-2.06, 6.16, 13.82], [-18.59, -2.16, 13.82], [-2.06, 2.07, 13.86], [-18.58, -0.07, 13.86], [-2.05, 4.05, 15.96], [-2.04, 6.16, 15.93], [-1.99, 2.02, 15.89], [-18.57, -2.16, 15.87], [-2.02, 0.01, 16.01], [-2.12, 4.09, 18.17], [-1.97, 1.99, 17.88], [-4.09, 0.13, 17.83], [-18.6, -2.26, 17.91], [-18.38, -4.29, 18.18], [-14.45, -0.24, 7.73], [-16.52, -4.41, 7.64], [-14.46, -2.15, 7.66], [-16.52, 0.03, 7.63], [-14.46, -4.11, 7.77], [-14.45, -0.08, 9.7], [-14.45, -2.22, 9.7], [-16.52, -4.22, 9.7], [-16.52, -0.03, 9.71], [-16.52, -2.13, 9.79], [-14.45, -4.33, 11.66], [-14.45, -2.2, 11.78], [-16.52, -0.07, 11.78], [-16.52, -4.2, 11.78], [-16.51, -2.07, 11.89], [-14.45, -4.26, 13.78], [-16.51, -0.11, 13.8], [-14.45, -2.15, 13.82], [-16.51, -4.22, 13.81], [-14.45, -0.05, 13.88], [-16.51, -2.21, 15.76], [-16.51, -0.12, 15.89], [-16.54, -4.27, 15.79], [-14.46, -2.11, 15.89], [-18.56, -0.05, 15.97], [-16.48, -2.15, 17.87], [-16.43, -4.18, 17.67], [-20.52, -0.09, 17.98], [-14.39, -2.21, 17.98], [-14.48, -4.29, 17.81], [-14.09, -3.4, 30.64], [-17.19, -4.45, 30.77], [-15.12, -0.27, 27.47], [-14.1, -3.41, 27.43], [-14.14, -3.35, 24.14], [-15.14, -0.2, 24.18], [-15.02, -0.13, 21.02], [-14.23, -3.32, 20.81], [-1.71, 0.78, 30.64], [-4.81, -0.27, 30.77], [-2.74, 3.91, 27.47], [-1.71, 0.77, 27.43], [-1.72, 0.73, 24.15], [-2.7, 3.89, 24.13], [-2.57, 3.79, 20.95], [-1.84, 0.45, 20.37], [-18.22, -1.31, 30.64], [-2.74, 3.92, 30.77], [-17.19, -4.45, 27.47], [-18.22, -1.32, 27.43], [-18.22, -1.26, 24.11], [-17.25, -4.42, 24.07], [-17.4, -4.34, 20.88], [-18.2, -1.07, 20.57], [-7.9, -1.31, 30.64], [-11.0, -2.36, 30.77], [-8.93, 1.82, 27.47], [-7.9, -1.32, 27.43], [-7.91, -1.32, 24.16], [-8.92, 1.83, 24.16], [-8.77, 1.82, 20.97], [-7.93, -1.37, 20.71], [-5.84, 2.87, 30.64], [-8.93, 1.83, 30.77], [-4.8, -0.27, 27.47], [-5.84, 2.87, 27.43], [-5.79, 2.79, 24.16], [-4.78, -0.34, 24.17], [-4.86, -0.53, 21.01], [-5.63, 2.68, 20.9], [-12.03, 0.78, 30.64], [-15.13, -0.27, 30.77], [-11.0, -2.36, 27.47], [-12.03, 0.77, 27.43], [-12.01, 0.83, 24.15], [-11.02, -2.32, 24.13], [-11.16, -2.21, 20.95], [-11.95, 0.94, 20.77]], "relaxed_positions_A": [[-10.33, -0.24, 7.73], [-14.45, 1.86, 7.64], [-10.33, -2.15, 7.66], [-12.39, 0.03, 7.63], [-12.39, 2.16, 7.77], [-10.32, -0.08, 9.7], [-10.32, -2.22, 9.7], [-14.45, 2.05, 9.7], [-12.39, -0.03, 9.71], [-12.39, -2.13, 9.79], [-12.39, 1.94, 11.66], [-10.32, -2.2, 11.78], [-12.39, -0.07, 11.78], [-14.45, 2.07, 11.78], [-12.38, -2.07, 11.89], [-12.39, 2.04, 13.77], [-12.39, -0.08, 13.78], [-10.33, -2.12, 13.8], [-14.46, 2.1, 13.83], [-10.33, -0.01, 13.89], [-12.4, -2.2, 15.84], [-12.38, -0.08, 15.87], [-14.47, 2.1, 15.88], [-10.33, -2.01, 15.79], [-14.45, 0.14, 16.02], [-12.34, -2.01, 17.92], [-14.52, 2.14, 17.93], [-16.58, 0.08, 17.87], [-10.32, -2.19, 17.73], [-12.44, 2.11, 17.92], [-6.2, -0.24, 7.73], [-10.32, 1.86, 7.64], [-8.27, 4.13, 7.66], [-8.26, 0.03, 7.63], [-8.26, 2.16, 7.77], [-6.2, -0.08, 9.7], [-8.26, 4.05, 9.7], [-10.32, 2.05, 9.7], [-8.26, -0.03, 9.71], [-8.26, -2.13, 9.79], [-8.26, 1.94, 11.66], [-8.26, 4.07, 11.78], [-8.26, -0.07, 11.78], [-10.32, 2.07, 11.78], [-8.26, -2.07, 11.89], [-8.25, 2.03, 13.77], [-8.26, -0.1, 13.78], [-8.26, 4.14, 13.84], [-10.32, 2.12, 13.83], [-6.19, -0.02, 13.91], [-8.25, -2.19, 15.76], [-8.28, -0.07, 15.88], [-10.31, 2.11, 15.89], [-8.26, 4.25, 15.91], [-10.32, 0.15, 16.02], [-8.29, -2.13, 17.84], [-10.34, 2.03, 17.92], [-12.32, 0.09, 17.93], [-8.28, 4.45, 17.97], [-8.29, 2.05, 18.39], [-2.07, -0.24, 7.73], [-6.2, 1.86, 7.64], [-4.14, 4.13, 7.66], [-4.13, 0.03, 7.63], [-4.13, 2.16, 7.77], [-2.07, -0.08, 9.7], [-4.13, 4.05, 9.7], [-6.2, 2.05, 9.7], [-4.13, -0.03, 9.71], [-6.2, 4.14, 9.79], [-4.13, 1.94, 11.66], [-4.13, 4.07, 11.78], [-4.13, -0.07, 11.78], [-6.2, 2.07, 11.78], [-6.19, 4.2, 11.89], [-4.13, 2.03, 13.78], [-4.12, -0.09, 13.77], [-4.12, 4.13, 13.84], [-6.19, 2.12, 13.85], [-2.06, -0.04, 13.91], [-6.19, 4.05, 15.87], [-4.14, -0.11, 15.79], [-6.22, 2.08, 15.92], [-4.12, 4.21, 15.89], [-6.23, 0.1, 16.05], [-6.25, 4.22, 17.95], [-6.16, 2.07, 17.95], [-8.33, -0.01, 17.93], [-4.19, 4.14, 17.96], [-4.08, 1.99, 18.09], [-18.58, -0.24, 7.73], [-2.07, 1.86, 7.64], [-18.59, -2.15, 7.66], [-18.58, -6.24, 7.63], [-18.58, -4.11, 7.77], [-18.58, -0.08, 9.7], [-18.58, -2.22, 9.7], [-2.07, 2.05, 9.7], [-2.07, 6.24, 9.71], [-2.07, 4.14, 9.79], [-18.58, -4.33, 11.66], [-18.58, -2.2, 11.78], [-2.07, 6.21, 11.78], [-2.07, 2.07, 11.78], [-2.06, 4.2, 11.89], [-18.59, -4.24, 13.77], [-2.07, 6.18, 13.8], [-18.6, -2.14, 13.82], [-2.07, 2.1, 13.86], [-18.59, -0.04, 13.89], [-2.07, 4.09, 16.08], [-2.07, 6.2, 15.87], [-2.05, 2.1, 15.9], [-18.59, -2.04, 15.88], [-2.05, 0.1, 16.04], [-2.09, 4.29, 18.27], [-2.03, 2.11, 17.9], [-4.07, 0.05, 17.74], [-18.57, -2.01, 17.95], [-18.49, -4.08, 17.98], [-14.45, -0.24, 7.73], [-16.52, -4.41, 7.64], [-14.46, -2.15, 7.66], [-16.52, 0.03, 7.63], [-14.46, -4.11, 7.77], [-14.45, -0.08, 9.7], [-14.45, -2.22, 9.7], [-16.52, -4.22, 9.7], [-16.52, -0.03, 9.71], [-16.52, -2.13, 9.79], [-14.45, -4.33, 11.66], [-14.45, -2.2, 11.78], [-16.52, -0.07, 11.78], [-16.52, -4.2, 11.78], [-16.51, -2.07, 11.89], [-14.45, -4.24, 13.76], [-16.52, -0.1, 13.78], [-14.44, -2.12, 13.82], [-16.52, -4.17, 13.8], [-14.45, -0.02, 13.9], [-16.51, -2.17, 15.75], [-16.51, -0.06, 15.85], [-16.51, -4.19, 15.76], [-14.45, -1.99, 15.88], [-18.59, 0.07, 16.03], [-16.47, -2.02, 17.85], [-16.51, -4.11, 17.65], [-20.64, 0.15, 17.9], [-14.41, -1.99, 17.95], [-14.54, -4.17, 17.98], [-13.49, -2.98, 30.71], [-16.58, -4.03, 30.84], [-14.52, 0.15, 27.54], [-13.49, -2.99, 27.49], [-13.48, -2.99, 24.22], [-14.52, 0.14, 24.26], [-14.49, 0.11, 21.04], [-13.46, -3.02, 20.84], [-1.1, 1.2, 30.71], [-4.2, 0.15, 30.84], [-2.13, 4.33, 27.54], [-1.1, 1.19, 27.49], [-1.11, 1.18, 24.19], [-2.13, 4.32, 24.21], [-2.14, 4.35, 20.92], [-1.12, 1.2, 20.78], [-17.62, -0.89, 30.71], [-2.14, 4.33, 30.84], [-16.58, -4.04, 27.54], [-17.62, -0.9, 27.49], [-17.62, -0.91, 24.19], [-16.59, -4.06, 24.21], [-16.58, -4.08, 21.03], [-17.6, -0.92, 20.7], [-7.3, -0.89, 30.71], [-10.39, -1.94, 30.84], [-8.33, 2.24, 27.54], [-7.3, -0.9, 27.49], [-7.28, -0.89, 24.19], [-8.32, 2.24, 24.22], [-8.31, 2.21, 20.94], [-7.26, -0.93, 20.74], [-5.23, 3.29, 30.71], [-8.33, 2.24, 30.84], [-4.2, 0.15, 27.54], [-5.23, 3.28, 27.49], [-5.23, 3.29, 24.21], [-4.2, 0.15, 24.2], [-4.2, 0.21, 20.96], [-5.24, 3.33, 20.86], [-11.42, 1.2, 30.71], [-14.52, 0.15, 30.84], [-10.39, -1.95, 27.54], [-11.43, 1.19, 27.49], [-11.41, 1.19, 24.2], [-10.38, -1.93, 24.25], [-10.38, -1.9, 21.07], [-11.41, 1.19, 20.78]], "largest_force_eV_per_A": 0.071}, "notes_on_the_results": {"warnings": ["LaBi has few states at its Fermi level, which its faces, strain or doping can therefore move, and it's calculated without spin–orbit coupling. On this k-mesh its slab shows a gap of 0.24 eV, within which that level is unsure, and the standard errors allow half of it."]}, "run_times": ["structure search with the learned potential PET-MAD and D3 (198 atoms): 343 s on 16 vCPUs (AMD EPYC).", "r²SCAN+rVV10 relaxation of a slab in our DFT code, 6 runs (48 to 198 atoms): 137 to 3,672 s each on 16 vCPUs (Intel Xeon).", "r²SCAN+rVV10 single point of a slab in our DFT code, 2 runs (198 atoms): 403 to 792 s each on 60 vCPUs (Intel Xeon).", "r²SCAN+rVV10 single point of a slab in our DFT code, 3 runs (48 to 150 atoms): 164 to 267 s each on 16 vCPUs (Intel Xeon)."]}